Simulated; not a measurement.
{"formula": "ZrTi2Cu2Zn2", "space_group": "C2/m", "property": "plasma frequency and Fermi velocity", "method": {"name": "r²SCAN", "program": "The DFT code and BoltzTraP2 26.3.1", "known_error": "In our tests on 28 metals, its plasma frequencies missed the measured ones by 13% in the median and were mostly too high, most of all in the magnets Fe and FeSn, at 1.7 and 2.6 times the measured."}, "notes": ["BoltzTraP2 interpolated the bands from 1964 irreducible k-points. The sums over the Fermi surface are at 300 K, without spin–orbit coupling. The plasma frequency is Drude's, unscreened. All electrons are taken to have one mean free path λ, which isn't calculated. Correlations that make electrons heavier are left out.", "These are the figures of the magnetic order that is given, and can change much with that order.", "The remaining notes are on the crystal's structure and ground state.", "r²SCAN can give a metal moments that are too large, or that the real one lacks, and can choose the wrong order."], "caution": "The crystal's structure or ground state is in some doubt; see the notes after the results.", "structure": {"cell": {"a": 9.024, "b": 4.247, "c": 5.629, "beta": 93.61}, "sites": [["Zr", "2a", 0, 0, 0], ["Ti", "4i", 0.3937, 0, 0.3102], ["Cu", "4i", 0.1262, 0, 0.4436], ["Zn", "4i", 0.3051, 0, 0.8107]], "relaxed_in": "r²SCAN", "starting_structure": "a calculated one from the Alexandria database"}, "values": {"plasma_frequency_eV": 2.4, "rms_fermi_velocity_1e5_m_per_s": 2.42, "resistivity_times_mean_free_path_1e-16_ohm_m2": 22.1, "lowest_plasma_frequency_eV": 2.25, "highest_plasma_frequency_eV": 2.62, "resistivity_times_mean_free_path_along_best_axis_1e-16_ohm_m2": 18.6, "resistivity_times_mean_free_path_along_worst_axis_1e-16_ohm_m2": 25.5}, "ground_state": {"method": "r²SCAN", "program": "dft", "energy_above_hull_meV_per_atom": 96, "magnetic_order": "antiferromagnetic", "kind_of_order_is_decided_in_this_method": false}, "notes_on_the_results": {"notes": ["The plasma frequency is 2.62 eV along c, 2.31 normal to the bc plane and 2.25 along b, with a root mean square of 2.40. On their own k-mesh, these sums have 0.58 states per eV and atom at the Fermi level.", "The resistivity times λ is 18.6 × 10⁻¹⁶ Ω m² along c, 23.3 along b and 25.5 normal to the bc plane, with a harmonic mean of 22.1.", "The remaining notes are on the crystal's structure and ground state.", "The magnetic order is undecided, since the lowest states are too close to rank with confidence."]}, "run_times": {"this_property": ["r²SCAN single point with band energies, 11 runs (14 atoms, 486 k-points, spin-polarised): from 32 s (bands at 491 k-points) to 2.6 min (bands at 349 k-points) on 16 vCPUs, summing to 13 min.", "BoltzTraP2, band interpolation and Boltzmann transport, 4 runs (14 atoms): from 3 s (14 bands, 104 irreducible k-points) to 21 s (16 bands, 1,964 irreducible k-points) on 4 vCPUs (Intel Xeon), summing to 36 s.", "Together these used 3.6 vCPU-hours."]}}